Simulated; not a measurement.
{"formula": "Ca6Bi2P", "space_group": "P2_1/c", "property": "orbital make-up of the electronic states", "method": {"name": "r²SCAN+rVV10, with Löwdin's projections of the states", "program": "our DFT code", "known_error": "In our tests on 61 crystals, our DFT code and VASP agreed within 0.05 eV on a centre and 1 point on a share nine times in ten, but another choice of orbitals often changes a share by 10 to 60% of itself, and typically moves a centre by 0.1 eV, or by 0.3 for an early metal's d and 0.7 for a metal's p."}, "notes": ["Our DFT code projects the states on free atoms' orbitals, made orthogonal by Löwdin's method, and our own script averages over energy, so counts and shares are approximate.", "A shell's centre is the mean energy of the middle 80% of its filled states, over all its element's atoms, and its marks are the means around their 10% and 90% points. Its count includes its share of the bonds, so a formally empty shell has one too.", "Energies are from the Fermi level, and states are counted down to −17 eV. A shell may have gaps between its marks, so its centre is a mean and needn't be a level. Weight in a distant band can pull a mark far out, and the centre too.", "Densities of states are of both spins, and are converged to about 5%, except beside narrow peaks and in dips. Those at the Fermi level are averaged over about 0.1 eV, so beside a steep edge they take in its tail.", "The rest of the states lies in shells that aren't named, such as most elements' outer s, or in no orbital, as between the atoms. Most metals' empty p shells aren't projected on, so their neighbours' counts and shares take in part of that weight.", "The empty d shell of Ca is projected on for the shares, and not for the counts.", "The d shell of Ca is wide enough to take in part of the neighbours' states, so its weight at the Fermi level can be too high.", "These states are calculated without spin–orbit coupling, which would split Bi 6p."], "caution": "The crystal's structure or ground state is in some doubt; see the notes after the results.", "structure": {"cell": {"a": 7.128, "b": 8.184, "c": 12.442, "beta": 124.35}, "sites": [["Ca", "4e", 0.1603, 0.0286, 0.2596], ["Ca", "4e", 0.2235, 0.6977, 0.0454], ["Ca", "4e", 0.378, 0.1796, 0.0555], ["Bi", "4e", 0.2829, 0.0938, 0.7446], ["P", "2a", 0, 0, 0]], "relaxed_in": "r²SCAN+rVV10", "starting_structure": "a calculated one from the Alexandria database"}, "values": {"filled_shells": {"Bi 6s": {"electrons_per_atom": 1.9, "centre_eV": -11.11, "lower_mark_eV": -11.2, "upper_mark_eV": -9.9}, "Bi 6p": {"electrons_per_atom": 4.9, "centre_eV": -2.56, "lower_mark_eV": -3.7, "upper_mark_eV": -1.5}, "P 3p": {"electrons_per_atom": 5.0, "centre_eV": -2.76, "lower_mark_eV": -3.8, "upper_mark_eV": -1.8}}, "states_at_the_fermi_level_per_eV_per_atom": 0.13, "mean_states_per_eV_per_atom_in_ranges_from_the_fermi_level": {"−1.5 to 0 eV": 0.22, "−0.3 to 0 eV": 0.21, "0 to 0.3 eV": 0.45, "0 to 1.5 eV": 0.82}, "shares_at_the_fermi_level_percent": {"Ca 3d": 60, "Bi 6p": 7, "P 3p": 1, "Bi 6s": 1, "the rest": 30}, "states_at_the_fermi_level_per_eV_per_atom_of_its_element": {"Ca 3d": 0.12, "Bi 6s": 0.006, "Bi 6p": 0.045, "P 3p": 0.018}}, "ground_state": {"method": "r²SCAN+rVV10", "program": "our DFT code", "energy_above_hull_meV_per_atom": 93, "magnetic_order": "ferromagnetic", "kind_of_order_is_decided_in_this_method": false}, "notes_on_the_results": {"notes": ["Within 1.5 eV of the Fermi level the density of states, per eV and atom and averaged over about 0.1 eV, is highest (1.16) at +1.20 eV. Within 1.5 eV of the Fermi level it is lowest (0.012) at −1.40 eV.", "The remaining notes are on the crystal's structure and ground state.", "The magnetic order is undecided, since a rougher run with opposed spins, which are slight within the atomic spheres, ended near or below parallel spins and wasn't followed up. DFT often gives a metal weak moments that the real one lacks, so this one's may not be real.", "The ground state's bands, in r²SCAN+rVV10, touch or overlap only slightly, and that functional can close a real gap."]}, "run_times": {"this_property": ["Our DFT code, r²SCAN+rVV10 single point with density of states, 2 runs (18 atoms, 100 k-points, 504-point k-mesh for the density of states, spin-polarised): 4.2 to 5.0 min each on 16 vCPUs (Intel Xeon).", "Of these, the runs added for the analysis of the shells (methods run: r²SCAN+rVV10) used 67 vCPU-minutes.", "Of these, the runs added for the analysis of the Fermi level (methods run: r²SCAN+rVV10) used 81 vCPU-minutes.", "A calculation may also rest on runs that weren't added for it."]}}